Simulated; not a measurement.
{"formula": "Pt2As", "space_group": "P6_3/mmc", "property": "optical response and colour of a metal", "method": {"name": "r²SCAN", "program": "dft", "known_error": "In our tests on 21 metals, its reflectance near 633 nm missed the measured one by 4 percentage points in the median, but by 19 to 28 in copper, TiN and AuAl₂, and in an earlier test by 38 in VN."}, "notes": ["The spectrum is that of independent particles, without local fields or spin–orbit coupling. The free electrons' damping isn't calculated, but taken as 0.1 eV. The transitions between bands are smeared by 0.1 eV, and their lifetimes, which would smooth peaks and dips, are left out.", "A reflectance is a flat surface's at normal incidence, and the colour is that of its mirror reflection in daylight. They and ε are means over polarisations. The film is free-standing and has that mean ε, and the sunlight is AM1.5G. The sphere is far smaller than the wavelength, and a value for a range is a mean over photon energy.", "The lowest plasmon is taken as the first energy at which ε₁ rises through zero with an ε₂ under 2, or under 5 if that zero is sharp. The strongest peak of energy loss can lie far higher. Over 8 eV ε₁ often grazes zero, so the plasmon can be many eV wide, and another zero could have counted. Its energy hasn't been tested against measurement."], "values": {"unscreened_plasma_energy_of_free_electrons_eV": 5.05, "least_unscreened_plasma_energy_over_polarisations_eV": 4.88, "polarisation_of_plasmon_and_onset": "none, as they are those of the mean ε", "lowest_plasmon_eV": 15.53, "interband_onset_eV": null, "reflectance_percent": {"450 nm": 51, "550 nm": 60, "633 nm": 61, "650 nm": 62}, "permittivity_at_633_nm": {"ε1": -6.3, "ε2": 23}, "interband_ε2": {"0.5 eV": 29, "0.75 eV": 39, "1 eV": 60, "1.25 eV": 54, "1.5 eV": 35, "2 eV": 23, "3 eV": 15, "5 eV": 8.3}, "plasmonic_quality_−ε1/ε2_at_633_nm": 0.27, "colour_CIELAB": {"L*": 81, "a*": 0, "b*": 7, "C*": 7}, "sunlight_absorbed_by_an_opaque_piece_percent": 37, "daylight_through_a_10_nm_film_percent": 22, "width_of_hyperbolic_range_eV": 0.0, "absorption_of_a_small_sphere_in_water_um2_per_um3": {"400 to 700 nm": 15, "700 to 1350 nm": 3.4}, "mean_interband_ε2_from_800_to_2500_nm": 46}, "structure": {"cell": {"a": 3.608, "c": 9.078}, "sites": [["Pt", "4f", "1/3", "2/3", 0.0978], ["As", "2b", 0, 0, 0.25]], "relaxed_in": "r²SCAN", "starting_structure": "a calculated one from the Alexandria database"}, "ground_state": {"method": "r²SCAN", "program": "dft", "energy_above_hull_meV_per_atom": 29, "magnetic_order": "none"}, "notes_on_the_results": {"notes": ["The free electrons' plasma energy is 5.05 eV (5.1 across c and 4.9 along c). The mean ε₁ first rises through zero at 0.70 eV, but with an ε₂ of 45 that is too damped to count as a plasmon. The lowest zero that is sharp, or has little loss, is the plasmon at 15.53 eV.", "Up to 8 eV, the mean ε₂ of the transitions between bands has a local peak of 60 at 1.1 eV. It is already over 1 at 0.3 eV, the lowest energy that is looked at, so no onset is given. A clear window, in which it stays under 1 just above the plasmon, is looked for only where the plasmon lies under 5 eV.", "At 633 nm, depending on the polarisation, it reflects 60% across c and 64% along c, a contrast of 4 points.", "The absorption of a small sphere of it in water has no strong, clear peak between 0.5 and 5 eV, but rises to 64 μm² per μm³ by 5 eV. The sphere's plasmon needs ε₁ near −3.5 and a small ε₂.", "From 2.76 eV to 3.33 eV, ε₁ is negative for one polarisation and positive for another, and that is the widest of several such stretches. But to count as hyperbolic it has to be larger in size than ε₂ in both, and no such range is 0.05 eV wide. Within that stretch it comes nearest at 2.92 eV, where ε is −1.7 + 14i across c and 1.7 + 16i along c."]}, "run_times": {"this_property": ["r²SCAN single point with independent-particle optics (6 atoms, 720 k-points, 104 bands, k·p interpolation between the k-points): 75 s on 4 vCPUs (AMD EPYC)."]}}